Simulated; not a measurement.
{"formula": "C9H10O4", "space_group": "P-1", "property": "band gap", "method": {"name": "HSE06, without phonons or spin–orbit coupling, but for the values that name the coupling", "program": "dft", "known_error": "In our tests on crystals of molecules or rare-gas atoms, HSE06's gap was 2 to 4.6 eV narrower than our G₀W₀'s and 3.8 narrower than one measured band gap, though 0.3 above one edge of absorption."}, "notes": ["HSE06's band edges were sought on its k-mesh, at points where the ground state's bands lie at or near their edges, and where its own levels pointed to a narrower gap. So a place that symmetry doesn't fix is usually taken from those bands, and is only rough.", "Coordinates of k are in the reciprocal axes of the conventional cell."], "values": {"band_gap_eV": 4.15, "gap_type": "direct", "valence_top_at": "near k = (−0.08, 0.31, 0.18)", "conduction_bottom_at": "near k = (−0.08, 0.31, 0.18)", "least_direct_gap_eV": 4.15, "band_gap_with_spin_orbit_eV": 4.15}, "structure": {"cell": {"a": 6.656, "b": 7.651, "c": 7.798, "alpha": 95.67, "beta": 94.68, "gamma": 96.46}, "sites": [["C", "2i", 0.0239, 0.343, 0.3318], ["C", "2i", 0.0508, 0.8237, 0.6258], ["C", "2i", 0.1078, 0.5684, 0.7725], ["C", "2i", 0.1791, 0.3219, 0.9157], ["C", "2i", 0.2327, 0.4105, 0.4013], ["C", "2i", 0.2441, 0.906, 0.6797], ["C", "2i", 0.3036, 0.6491, 0.8263], ["C", "2i", 0.3523, 0.9577, 0.2134], ["C", "2i", 0.3723, 0.8157, 0.7806], ["H", "2i", 0.0524, 0.1121, 0.4539], ["H", "2i", 0.0977, 0.1964, 0.9387], ["H", "2i", 0.1942, 0.9366, 0.1608], ["H", "2i", 0.2288, 0.4007, 0.0393], ["H", "2i", 0.3095, 0.2975, 0.8443], ["H", "2i", 0.2931, 0.0359, 0.6436], ["H", "2i", 0.361, 0.9647, 0.3544], ["H", "2i", 0.4089, 0.5844, 0.9032], ["H", "2i", 0.43, 0.8489, 0.1614], ["H", "2i", 0.4525, 0.5963, 0.4124], ["O", "2i", 0.0396, 0.4076, 0.8148], ["O", "2i", 0.3114, 0.5599, 0.3505], ["O", "2i", 0.33, 0.3286, 0.503], ["O", "2i", 0.435, 0.1215, 0.1593]], "relaxed_in": "r²SCAN+rVV10", "starting_structure": "a measured one from the Crystallography Open Database"}, "ground_state": {"method": "r²SCAN+rVV10", "program": "dft", "energy_above_hull_meV_per_atom": 214, "band_gap_eV": 3.38, "magnetic_order": "none"}, "notes_on_the_results": {"notes": ["The conduction bands are as low at a point near k = (−0.06, 0.17, 0.17), to within 0.01 eV.", "Spin–orbit coupling doesn't change the gap in r²SCAN on this structure, and so is taken not to change HSE06's."]}, "run_times": {"this_property": ["HSE06 single point with band energies (46 atoms, 18 k-points, bands at 10 k-points): 46 s on 16 vCPUs (Intel Xeon).", "r²SCAN single point, 2 runs (46 atoms): 8 s (24 k-points) and 21 s (120 k-points) on 16 vCPUs (Intel Xeon).", "r²SCAN single point with band energies, 3 runs (46 atoms, 24 k-points): from 5 s (bands at 15 k-points) to 21 s (bands at 33 k-points) on 16 vCPUs, summing to 40 s.", "r²SCAN+SOC single point with band energies (46 atoms, 24 k-points, with a search for the band edges over many further k-points): 44 s on 16 vCPUs (Intel Xeon).", "Together these used 42 vCPU-minutes.", "Of these, the runs added for a study of the band edges with spin–orbit coupling (methods run: r²SCAN, r²SCAN+SOC) used 30 vCPU-minutes.", "A calculation may also rest on runs that weren't added for it."]}}